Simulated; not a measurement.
{"fragment": "MoH2Cp2", "formula": "MoC10H12", "covered_by": "CH3*, 8 in the cell, or 4.8 a nm²", "abbreviations": {"Cp": "cyclopentadienyl, C5H5"}, "face": "tetragonal MoSi₂(112)", "about": "Part of a network of reactions for the thermal atomic layer deposition of MoSi2 on itself. The slab was cut from the crystal at rev-vdW-DF2's lattice (a = 3.215, c = 7.867 Å), and is 8.3 Å thick, with its lowest 57% of atoms held and Si outermost. In rev-vdW-DF2 it had the lowest surface energy of 19 endings of 9 low-index faces that aren't polar, each in its smallest cell, at chemical potentials midway between those of the film's equilibria with its two neighbouring solids. In rev-vdW-DF2's tests of this slab with Cl, CO and an adatom, a finer k-mesh than the energies' moved an energy of adsorption by up to 0.02 eV (1.8%), a wider cell (where the site was the same) by 0.03 eV (2.3%), and more held layers by 0.09 eV (7.4%), where the percentages are of those energies' mean size. Its outer atoms shift off their symmetric places, in patterns that lie within 0.02 eV a cell of one another. The film is taken to be this form of the crystal, though it may grow in another, or be amorphous.", "method": "Plane-wave PAW DFT in our DFT code. rev-vdW-DF2 made the structures and vibrations, from starts that learned potentials proposed, and r²SCAN+rVV10, optB88-vdW and RPBE are single points on those structures. optB88-vdW is close kin to rev-vdW-DF2, so their agreement shows little. RPBE has no dispersion, so it binds large fragments too weakly, to the slab and to each other. A star marks what is adsorbed. Energies are electronic, with no zero-point energy unless they say so. PET-MAD ran with D3 dispersion. The slab is Mo32Si80, with its lowest 64 atoms held, in a cell of 1.65 nm² by 30 Å, with a dipole correction. Its k-mesh is 2×2 shifted for structures and 2×2 shifted for energies, which are extrapolated from a Gaussian smearing of 0.2 eV. Each energy had a search for lower electronic states. rev-vdW-DF2's also tested for a magnet, and the other methods have spin only where it found one. In a bond or a structure the slab's atoms are marked (s) and the layer's (l), and z is from the slab's highest atom under the layer alone. Atoms count as bonded within 1.22 times the sum of their covalent radii plus 0.1 Å, and hollows of different stacking aren't told apart. Wavenumbers are with the slab held still, so by the reduced mass the stretch of a bond to one of its atoms is too low, by up to about half where that atom is much the lighter. The layer is held still too, so the stretch of a heavy atom's bond to one of its light atoms can be several times too low. The layer's copies are spectators, and whatever the equation names is added to them. Every structure has that same count, which stay whole on the slab but are arranged anew, and its energy is taken against the layer alone, as its own search arranged it, which needn't be the lowest way. What is added can squeeze the spectators into the rest of a small cell, which can cost more than on a wide face at this coverage. Only a metal atom that is added, bare or in a complex, may bond to spectators, and not if one of its ligands is their like. Any other bond to one counts as another species, and so as another step. Whether such a layer would form, or last at a process's temperature, isn't tested here.", "the_layer_alone_in_rev-vdW-DF2": {"copies_by_their_bonds": {"C to 1 Si": 8}}, "known_errors": ["Against 9 binding energies of H, O and small molecules on Ru, Rh and Ir, derived from measurements, the mean absolute error was 0.33 eV (29% of the mean size) in rev-vdW-DF2, 0.49 (43%) in r²SCAN+rVV10, 0.33 (29%) in optB88-vdW and 0.29 (25%) in RPBE. In rev-vdW-DF2, all of them were too strong. RPBE's error is mostly that of NH₃ and two alkanes, which it binds too weakly or not at all. In rev-vdW-DF2, 7 differences between them of over 0.2 eV (0.61 on average) were 25% off, and 100% had the right sign. So rev-vdW-DF2 missed our pass mark (0.2 eV and 25%, with differences under 50% off and 85% right in sign). Trends between faces are barely tested. No measured case had a halogen, a precursor or a large ligand, or was on Mo or a compound.", "In all 26 whole reactions that were checked against tabulated enthalpies (of metal halides, carbonyls and RuO₄), all four methods put the way from the gaseous precursor to the film too far uphill, by a mean 1.6 to 1.9 eV a molecule (47% to 57% of the mean size). Their spread doesn't show this error, and how it's shared among the steps is unknown.", "That check is of clean faces. Among spectators only two values were checked, water's binding among O on Ru and CO's barrier to burning among O on Rh (with 0.44 of a layer, against the measured 0.5), and the mean absolute error was 0.18 eV (20% of the mean size) in rev-vdW-DF2, 0.33 (37%) in r²SCAN+rVV10, 0.18 (21%) in optB88-vdW and 0.27 (30%) in RPBE. These are too few for a pass.", "A lower arrangement may exist. A fragment that is no step's reactant has seldom had such a start.", "Of 161 random states and tops on covered faces, a search twice as long from another seed found one lower by over 0.1 eV for 29 (18%), by 1.12 eV at most, and only a higher one for 25. It found one for 1 of the 2 that had none.", "In 14 random cases with no spin in the narrower cells, VASP's r²SCAN+rVV10 gave the saddles' heights over their two ends within 0.008 eV of this program's on average (1.0% of their mean size), and 0.04 eV at worst."], "search": "The learned potential PET-MAD relaxed 56 starts, and then 32 changes to the lowest. The starts brought the free molecule down onto the layer or into a hole in it, or took its poses from the clean face, so a lower form may lie behind a barrier. Another learned potential relaxed the lowest again. DFT relaxed 5 of the proposed structures.", "reaction": "MoH2Cp2(g) → MoH2Cp2*", "its_energy_eV": {"covered": {"rev-vdW-DF2": -0.44, "r²SCAN+rVV10": -0.5, "optB88-vdW": -0.62, "RPBE": 0.29, "range": "0.91 eV, 197% of their mean size (0.18 eV without RPBE)", "signs": "differ, but only by RPBE's"}, "clean": {"rev-vdW-DF2": -1.34, "r²SCAN+rVV10": -1.46, "optB88-vdW": -1.41, "RPBE": -0.1}}, "rise_from_the_clean_face_eV": {"rev-vdW-DF2": 0.9, "r²SCAN+rVV10": 0.95, "optB88-vdW": 0.79, "RPBE": 0.39, "range": "0.56 eV, 74% of their mean size (0.16 eV without RPBE)", "signs": "agree"}, "entrance": {"about": "A rough estimate of what it costs to get through the layer. PET-MAD pressed the molecule through the layer onto the slab and lifted it off in several ways, and DFT relaxed only the highest point of the lowest one or two, with the height of its centre held and springs that keep its bonds from stretching far, which can raise it. A point whose layer then moved by over 0.8 Å is passed over, so the easiest way in may be lower. It lay 2.8 Å from the slab. That is no saddle, it includes any rearranging of the layer, and the factor has no entropy. The layer moved by up to 0.6 Å in that relaxation, so a point further in may lie higher.", "above_the_free_molecule_eV": {"rev-vdW-DF2": 0.3, "r²SCAN+rVV10": 0.2, "optB88-vdW": 0.1, "RPBE": 2.29, "range": "2.19 eV, 303% of their mean size (0.20 eV without RPBE)", "signs": "agree"}, "°C": [200, 300, 400], "log10_Boltzmann_factor": {"rev-vdW-DF2": [-3.2, -2.6, -2.2], "r²SCAN+rVV10": [-2.1, -1.7, -1.5], "optB88-vdW": [-1.1, -0.9, -0.8], "RPBE": [-24.4, -20.1, -17.1], "range": [23.3, 19.2, 16.3], "range_without_RPBE": [2.1, 1.7, 1.4]}}, "in_rev-vdW-DF2": {"bonded": "it lies clear of the slab", "bonded_on_the_clean_face": "Mo to 1 Si; H to 1 Si", "bonds_to_the_slab_Å": "none, and the nearest contact is 3.65 Å", "own_bonds_Å": {"Mo1–C2": 2.29, "Mo1–C4": 2.34, "C2–C4": 1.43, "Mo1–C6": 2.34, "C4–C6": 1.42, "Mo1–C8": 2.29, "C6–C8": 1.43, "Mo1–C10": 2.25, "C2–C10": 1.44, "C8–C10": 1.44, "Mo1–C12": 2.28, "Mo1–C14": 2.25, "C12–C14": 1.44, "Mo1–C16": 2.29, "C14–C16": 1.44, "Mo1–C18": 2.34, "C16–C18": 1.43, "Mo1–C20": 2.33, "C12–C20": 1.43, "C18–C20": 1.42, "Mo1–H22": 1.69, "Mo1–H23": 1.69}, "bader_charge_e": 0.07, "bader_charges_e": {"Mo1": 1.28, "C2": -0.14, "C4": -0.1, "C6": -0.1, "C8": -0.15, "C10": -0.15, "C12": -0.14, "C14": -0.15, "C16": -0.15, "C18": -0.1, "C20": -0.1}, "work_function_eV": {"the_layer_alone": 4.2, "with_it": 3.95}, "wavenumbers_cm-1": "22 28 37 41 59 79 100 128 150 285 312 340 368 399 413 544 586 590 594 607 673 745 763 779 781 787 791 818 822 828 828 836 841 866 899 901 935 983 985 993 1001 1037 1046 1054 1057 1100 1101 1241 1241 1332 1343 1354 1362 1404 1405 1410 1411 1860 1877 3129 3136 3145 3146 3154 3155 3157 3158 3168 3170", "to_the_nearest_spectators_Å": ["H9–H(l) 2.34", "H7–H(l) 2.54", "H9–H(l) 2.81"], "structure_Å": "Mo1 0.00 0.00 5.47; C2 -0.38 -2.09 6.32; H3 0.15 -2.49 7.18; C4 -1.64 -1.43 6.33; H5 -2.22 -1.20 7.22; C6 -2.00 -1.11 5.00; H7 -2.91 -0.59 4.69; C8 -0.98 -1.57 4.12; H9 -1.00 -1.53 3.03; C10 0.03 -2.18 4.94; H11 0.94 -2.67 4.58; C12 2.04 0.55 6.33; H13 2.46 0.08 7.21; C14 2.19 0.09 4.97; H15 2.73 -0.79 4.65; C16 1.52 1.03 4.10; H17 1.48 0.99 3.02; C18 0.98 2.05 4.93; H19 0.41 2.91 4.58; C20 1.30 1.76 6.29; H21 1.01 2.36 7.14; H22 -1.17 1.10 4.94; H23 -0.67 0.64 6.88; H(l) 1.21 -1.37 2.30; H(l) -3.72 -0.81 2.30; H(l) -0.41 -4.19 2.34"}, "notes": ["MoH2Cp2* is bound differently on the clean face (Mo to 1 Si; H to 1 Si), so the two faces' values are of unlike states."], "doubts": ["Some of these results are doubtful; see the notes after them."], "notes_on_the_results": {"doubts": ["In rev-vdW-DF2 1 of 4 starts of MoH2Cp2* on the clean face didn't stay as they were. The lowest of those became MoHCp2* + H*, 0.60 eV below the given state, which may be short-lived."]}, "run_times": ["a search for a fragment's layers with the learned potential PET-MAD (208 atoms): 7,774 s on 16 vCPUs (AMD EPYC).", "anneals by molecular dynamics, and relaxations with a learned potential, and not DFT (144 atoms): 62 s on one shared H100.", "relaxations with a learned potential, and not DFT, 2 runs (144 to 167 atoms): 2 s each on one shared H100.", "rev-vdW-DF2 relaxation of a slab in our DFT code, 7 runs (144 to 167 atoms): 224 to 685 s each on 16 vCPUs (AMD EPYC, Intel Xeon).", "rev-vdW-DF2 single point on a slab in our DFT code, with a search for lower electronic states, 7 runs (144 to 167 atoms): 41 to 810 s each on 16 vCPUs (AMD EPYC, Intel Xeon).", "a search for a fragment's poses with the learned potential PET-MAD (135 atoms): 1,533 s on 16 vCPUs (AMD EPYC).", "a search for a fragment's poses among spectators with the learned potential PET-MAD (167 atoms): 1,709 s on 16 vCPUs (AMD EPYC).", "r²SCAN+rVV10 single point on a slab in our DFT code, with a search for lower electronic states, 4 runs (144 to 167 atoms): 103 to 214 s each on 16 vCPUs (AMD EPYC, Intel Xeon).", "optB88-vdW single point on a slab in our DFT code, with a search for lower electronic states, 4 runs (144 to 167 atoms): 40 to 69 s each on 16 vCPUs (AMD EPYC).", "RPBE single point on a slab in our DFT code, with a search for lower electronic states, 4 runs (144 to 167 atoms): 26 to 113 s each on 16 vCPUs (AMD EPYC, Intel Xeon).", "rev-vdW-DF2 force constants of an adsorbate by finite differences in our DFT code, 4 runs (167 atoms): 720 to 2,977 s each on 16 vCPUs (AMD EPYC, Intel Xeon).", "rev-vdW-DF2 relaxation with a molecule's height held in our DFT code, with the learned potential PET-MAD choosing the steps (167 atoms): 1,106 s on 16 vCPUs (Intel Xeon)."]}